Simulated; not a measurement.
{"formula": "KPt2S3", "space_group": "R-3m", "property": "point defect", "of": {"defect": "Br on S's site"}, "method": {"name": "DD-RSH-CAM supercell at one k-point, with the atoms held where r²SCAN left them after a search in PBEsol, and corrected for its size", "program": "VASP 6.6.1, with our DFT code for the band gap and the permittivities, and pydefect 0.10.1 for the correction", "known_error": "Seventeen donors' levels were 0.19 eV from measured ones on average, but the six deeper than 0.1 eV were 0.4 off and the worst 1.7."}, "notes": ["Charges from +1 to −1 were calculated, in a supercell of 48 atoms whose images lie 10.4 Å apart. There, at one mean-value k-point, away from Γ, VASP relaxed ten defect structures with PBEsol, and then, with r²SCAN, the best at each charge that the defect held. A relaxation stops, often at its first step in the second functional, once it is predicted to gain under 4 meV more in the first or 8 meV in the second, and that gain is counted. One that runs out of steps may have up to 50 meV left. The size correction (after Kumagai and Oba) uses a static permittivity of 5.4 to 13.2 by axis.", "Only the nearest neighbours are listed, so longer bonds may be left out.", "The remaining notes are on the crystal's structure and ground state.", "The gap in r²SCAN is typically 20 to 30% too narrow, by our tests."], "structure": {"cell": {"a": 7.087, "c": 19.208}, "sites": [["K", "6c", 0, 0, 0.194], ["Pt", "3a", 0, 0, 0], ["Pt", "9e", 0.5, 0, 0], ["S", "18h", 0.1704, 0.8296, 0.0613]], "relaxed_in": "r²SCAN", "starting_structure": "a measured one from the Crystallography Open Database"}, "values": {"host_band_gap_eV": 2.5, "stable_charges": [1, 0, -1], "transition_levels": [{"charges": "+1/0", "above_valence_band_eV": 1.38, "below_conduction_band_eV": 1.13}, {"charges": "0/-1", "above_valence_band_eV": 2.07, "below_conduction_band_eV": 0.43}]}, "ground_state": {"method": "r²SCAN", "program": "our DFT code", "energy_above_hull_meV_per_atom": 0, "magnetic_order": "none"}, "notes_on_the_results": {"notes": ["VASP then ran DD-RSH-CAM on three of the defect's structures and on the perfect cell, with the atoms held. Those are the states that were stable in r²SCAN or might become so, and the hybrid hasn't tested any other charge. The valence-band top is the perfect cell's highest level, moved by r²SCAN's step from its k-point to the true top, and the gap of 2.5 eV is DD-RSH-CAM's by our DFT code. These values leave out spin–orbit coupling, which narrows the ground state's gap by 0.10 eV. DD-RSH-CAM's share of exact exchange falls from 100% at short range to 13% at long range, which is the inverse of the crystal's electronic permittivity, and is half way between at 0.4 Å. Where a band edge is made of d levels whose shell isn't full, DD-RSH-CAM's gap can be far too wide: by 1 to 3 eV in the monoxides from MnO to NiO (Liu et al., 2020, J. Phys.: Condens. Matter 32, 015502). In our tests it is 0.7 eV too wide in TiO₂, whose shell is empty, and in LiCoO₂, whose cobalt has no moment, it is 6.5 eV where HSE06 gives 4.2.", "As the Fermi level rises through the gap, the defect's charge goes from +1 to 0, then −1. (+1/0) lies 1.38 eV above the valence-band top and 1.13 eV below the conduction-band bottom. (0/−1) lies 2.07 eV above the valence-band top and 0.43 eV below the conduction-band bottom.", "Counting from the valence-band top, the study from r²SCAN's energies, in HSE06's gap of 2.1 eV, has (+1/0) at 1.20 eV; (0/−1) at 1.83 eV. That puts (+1/0) 0.92 eV and (0/−1) 0.29 eV below HSE06's conduction-band bottom.", "At a charge of +1, it has 3 Pt at 2.52 to 2.65 Å, where S had 3 Pt at 2.34 to 2.40 Å, and lies 0.4 Å off the site. At a charge of 0, with one unpaired electron and 84% of the atoms' spin on one Pt and one S, it has 2 Pt at 2.53 Å, where S had 3 Pt at 2.34 to 2.40 Å (of which 1 Pt is now 3.10 Å away), and lies 0.7 Å off the site. At a charge of −1, it has 2 Pt at 2.54 Å, where S had 3 Pt at 2.34 to 2.40 Å (of which 1 Pt is now 3.22 Å away), and lies 0.9 Å off the site."]}, "run_times": {"this_property": ["Our DFT code, r²SCAN DFPT permittivity and Born charges with their ground state (12 atoms, 108 k-points, further k-points of its own for the field's response): 24 s on 16 vCPUs (AMD EPYC).", "Our DFT code, RPA@r²SCAN dielectric matrix at one q-point with its ground state (12 atoms, 4 k-points, 1,162 empty bands, 150 eV screening cutoff): 14 s on 16 vCPUs (AMD EPYC).", "Our DFT code, DD-RSH-CAM single point (12 atoms, 4×4×4 k-mesh): 38 s on 16 vCPUs (AMD EPYC).", "Our DFT code, r²SCAN single point (12 atoms, 50 k-points): 4 s on 4 vCPUs (Intel Xeon 6975P-C).", "Our DFT code, HSE06 single point (12 atoms, 4×4×4 k-mesh): 22 s on 16 vCPUs (AMD EPYC).", "Our DFT code, r²SCAN single point with band energies (12 atoms, 4×4×4 k-mesh, bands at 4 k-points): 9 s on 4 vCPUs (Intel Xeon).", "Our DFT code, r²SCAN DFPT Γ-point phonons, permittivity and Born charges with their ground state (12 atoms, 108 k-points, further k-points of its own for the field's response): 56 s on 16 vCPUs (AMD EPYC).", "pydefect, finite-size charge corrections, 11 runs: 1 to 3 s each on 4 vCPUs (AMD EPYC), summing to 25 s.", "Its runs, timed or not, include those on the perfect crystal, and the semilocal search for the defect's structures."]}}